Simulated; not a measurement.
{"formula": "Cs2AuHgCl", "space_group": "P4/nmm", "property": "band gap", "method": {"name": "HSE06, without phonons or spin–orbit coupling, but for the values that name the coupling", "program": "dft", "known_error": "In our tests on 27 semiconductors to which it gave under 1 eV, HSE06 missed the measured gap by 0.2 eV on average."}, "notes": ["HSE06's band edges were sought on its k-mesh, at points where the ground state's bands lie at or near their edges, and where its own levels pointed to a narrower gap. So a place that symmetry doesn't fix is usually taken from those bands, and is only rough.", "The change that spin–orbit coupling makes to the gap is from HSE06 made self-consistent with it.", "In our tests on 16 gaps under 4 eV, HSE06 with the coupling was 0.2 eV narrower than measured on average, and it can be 1 eV narrower in an ionic crystal.", "Coordinates of k are in the reciprocal axes of the conventional cell."], "structure": {"origin_choice": 2, "cell": {"a": 4.909, "c": 15.456}, "sites": [["Cs", "2c", 0.25, 0.25, 0.1807], ["Cs", "2c", 0.25, 0.25, 0.6201], ["Au", "2c", 0.25, 0.25, 0.8869], ["Hg", "2a", 0.75, 0.25, 0], ["Cl", "2c", 0.25, 0.25, 0.3992]], "relaxed_in": "r²SCAN+rVV10", "starting_structure": "a calculated one from the Alexandria database"}, "values": {"band_gap_eV": 0.33, "gap_type": "indirect", "valence_top_at": "Z", "conduction_bottom_at": "near k = (0.24, 0.24, 0.5)", "least_direct_gap_eV": 0.77, "least_direct_gap_at": "near k = (0.21, 0.21, 0.49)", "band_gap_with_spin_orbit_eV": 0.22, "least_direct_gap_with_spin_orbit_eV": 0.72}, "ground_state": {"method": "r²SCAN+rVV10", "program": "dft", "energy_above_hull_meV_per_atom": 51, "band_gap_eV": 0.4, "band_gap_with_spin_orbit_eV": 0.28, "magnetic_order": "none"}, "run_times": {"this_property": ["HSE06 single point with band energies, 2 runs (10 atoms): 18 s (16 k-points, bands at 4 k-points) and 28 s (50 k-points, bands at 7 k-points) on 16 vCPUs (Intel Xeon).", "HSE06+SOC single point with band energies (10 atoms, 16 k-points, bands at 4 k-points): 1.8 min on 32 vCPUs (Intel Xeon).", "Together these used 68 vCPU-minutes."]}}